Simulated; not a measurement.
{"material": "amorphous LaAlO₃", "defect": "Ta in place of La", "method": "These results are calculated by density functional theory, in the hybrid HSE06 unless a key names another functional. The film is modelled by 6 periodic cells, with no surface, which were chosen from 8 for a low energy and a wide gap. First the learned potential PET-MAD-S 1.6 quenched them from the melt at about 60 K/ps, with springs to keep hot anions from pairing. r²SCAN then aged each by keeping whichever of over 100 local disturbances lowered it, and r²SCAN+rVV10 relaxed it to zero stress. Plain r²SCAN then relaxed its atoms once more. Each site is a random La atom of a cell. The film only relaxes about the defect, and isn't melted or annealed with it, so an impurity that was there during growth may be bonded otherwise. Our plane-wave PAW DFT code relaxed each charge at fixed volume and spin, first in r²SCAN (500 eV) from distorted starts and from the neighbouring charges' structures, and then in HSE06 (450 eV) from the best of those, at the k-point (¼, ¼, ¼), with Γ too for the band edges. Spin–orbit coupling and zero-point motion are left out. Charged cells have Kumagai and Oba's correction, and vertical levels that of Gake et al., both in our own code, with the film's dielectric constants from perturbation theory in r²SCAN, at Γ in one to three of its cells.", "known_error": "In our tests, mostly on vacancies, H and main-group guests in oxides and nitrides, a site's thermodynamic level in HSE06 moved by 0.05 eV in VASP at the same structures (root mean square), by 0.2 in a cell four times as large, and by 0.2 with 60% more starts, which moved a mean of six sites by 0.1. Most hardly moved, and a few by 1 eV or more. Those starts moved HSE06's vertical levels by 0.4 eV, and formation energies in both HSE06 and r²SCAN by 0.2, apart from two sites in Si₃N₄. Where we compared them, HSE06's gaps of such cells lay from about 1.5 eV under measured ones (SiO₂ and AlN) to about 1 over (Nb₂O₅), so whether a level near an edge is in a real film's gap isn't settled.", "check_against_measurements": "In HSE06, eleven vertical levels in amorphous oxides were 0.9 eV from measured absorption, photoemission and detrapping energies (root mean square), which misses our bar of 0.6, though an absorption also has the attraction that these leave out. The error in a change was 1.2 eV, against 2.1 for predicting none. HSE06's thermodynamic levels in two silicate glasses failed against redox potentials in melts: under 80% of pairs were in order, and changes were worse than predicting none. A melt compensates each charge and these cells don't, and the errors follow the defect's charge, by about 1 eV for each unit.", "definitions": "A level is the Fermi level at which two relaxed charges are equal in energy, whatever barrier lies between them. A vertical level keeps the atoms of its first charge, and has no attraction between electron and hole. Each method's edges are its own highest filled and lowest empty levels of the same cell with nothing added. They can be tail states, and they and the film's own traps can lie on the miscoordinated atoms that a fast quench leaves. U is the level at which a charge gains an electron less that at which it loses one. It is given only at sites where every carrier is on or beside the defect, and the spin on the Ta changes in both steps with no bond between anions made or broken, so its mean needn't be the difference of the mean levels. A carrier counts as spread if under about half of it lies in a sphere of 15 atoms' volume. So small a cell can't hold a shallow, hydrogen-like state. A state with no unpaired electron is spin-restricted. Each method has its own state of each charge, which is the lowest that it found, except that one with a spread carrier has to be 0.7 eV lower to count, and one with a carrier trapped elsewhere 0.5 eV. Charges that weren't tried can be lower, as the film itself can trap further carriers. A bond is any contact within 0.45 Å of the covalent radii's sum that no third atom bridges at over 80°. Formation energies have the Fermi level at the method's own valence edge, and exchange atoms with bcc Ta and double hcp La. They leave out what the glass itself gained, where undoing the defect shows a gain. If the Ta held all the change, its formal valence would be the charge plus 3. An atom's spin or share is that in its Voronoi cell.", "charges_tried": ["+2", "+1", "0", "−1"], "site": "3 of 6", "place_angstrom": [5.7, 11.02, 2.06], "bonds_of_the_La_that_was_there_in_r2scan": "O at 2.36, O at 2.42, O at 2.44, O at 2.47, O at 2.48, O at 2.57, O at 2.66 Å", "the_host_cells_atoms_by_number_of_bonds_in_r2scan": {"Al": {"4": 19, "5": 2}, "La": {"6": 5, "7": 14, "8": 1, "9": 1}, "O": {"3": 23, "4": 38, "5": 2}}, "structure_before_relaxing_made_from_the_r2scan_host": {"lattice_angstrom": [[11.332, 0.289, -0.009], [0.288, 11.696, -0.043], [-0.014, -0.048, 11.391]], "positions_angstrom": {"Al1": [4.22, 6.89, 7.41], "Al2": [6.36, 9.76, 7.39], "Al3": [9.14, 10.61, 2.64], "Al4": [6.61, 5.69, 11.42], "Al5": [6.02, 2.15, 4.17], "Al6": [5.39, 3.03, 1.18], "Al7": [9.27, 9.07, 5.25], "Al8": [6.73, 0.78, 8.24], "Al9": [10.69, 9.24, 0.41], "Al10": [2.46, 10.74, 2.76], "Al11": [7.41, 11.11, 5.25], "Al12": [1.83, 2.21, 9.28], "Al13": [9.64, 5.77, 4.71], "Al14": [2.27, 3.76, 0.57], "Al15": [2.52, 9.67, 0.08], "Al16": [8.37, 2.14, 6.21], "Al17": [7.69, 10.4, 10.29], "Al18": [0.33, 8.42, 3.4], "Al19": [1.83, 5.72, 2.81], "Al20": [10.42, 1.6, 8.35], "Al21": [4.08, 7.48, 1.73], "La22": [7.16, 7.53, 2.71], "La23": [0.74, 7.24, 6.71], "La24": [10.28, 5.28, 1.05], "La25": [4.07, 8.84, 4.82], "La26": [1.41, 10.44, 8.62], "La27": [11.18, 1.09, 0.65], "La28": [5.16, 8.24, 10.09], "La29": [1.58, 6.44, 10.12], "La30": [7.32, 6.85, 6.57], "La31": [8.86, 7.44, 9.9], "La32": [4.57, 4.0, 8.62], "La33": [3.71, 0.55, 6.22], "La34": [1.33, 3.65, 6.16], "La35": [4.19, 0.34, 10.24], "La36": [10.05, 4.83, 7.87], "La37": [11.36, 0.13, 5.2], "La38": [4.44, 5.01, 4.81], "La39": [2.5, 2.06, 3.14], "La40": [8.19, 2.7, 10.36], "La41": [8.75, 2.63, 3.09], "O42": [0.9, 5.41, 8.15], "O43": [11.14, 5.66, 5.6], "O44": [5.4, 5.62, 7.05], "O45": [6.68, 6.4, 9.81], "O46": [0.99, 8.23, 8.74], "O47": [1.59, 5.32, 1.06], "O48": [2.4, 3.65, 10.2], "O49": [7.17, 2.9, 5.22], "O50": [5.68, 11.31, 8.11], "O51": [2.44, 10.52, 6.48], "O52": [1.12, 2.66, 1.25], "O53": [5.78, 10.42, 5.69], "O54": [2.11, 4.34, 3.9], "O55": [7.66, 9.73, 2.36], "O56": [4.38, 2.38, 4.61], "O57": [1.89, 9.23, 3.41], "O58": [7.91, 9.44, 6.34], "O59": [3.21, 10.84, 1.17], "O60": [9.77, 1.91, 5.15], "O61": [5.22, 8.37, 7.45], "O62": [3.37, 9.92, 9.95], "O63": [4.96, 8.77, 2.56], "O64": [3.75, 3.53, 1.46], "O65": [8.91, 7.47, 4.58], "O66": [0.89, 0.22, 2.89], "O67": [9.0, 2.55, 7.82], "O68": [10.5, 9.46, 2.22], "O69": [1.67, 1.52, 5.32], "O70": [3.71, 6.55, 9.04], "O71": [6.22, 3.98, 11.37], "O72": [3.38, 6.54, 3.02], "O73": [3.4, 4.09, 6.66], "O74": [10.83, 7.5, 11.33], "O75": [9.23, 0.47, 2.06], "O76": [9.17, 9.74, -0.37], "O77": [10.13, 1.41, 10.04], "O78": [1.7, 0.75, 10.23], "O79": [11.07, 11.86, 7.42], "O80": [11.04, 9.12, 5.07], "O81": [8.59, 5.1, 5.97], "O82": [5.89, 6.99, 4.61], "O83": [8.08, 6.33, 0.85], "O84": [9.42, 4.93, 10.08], "O85": [7.49, 0.6, 6.64], "O86": [9.46, 3.07, 0.93], "O87": [0.76, 9.86, 11.37], "O88": [0.43, 2.48, 8.23], "O89": [7.25, 9.23, 8.97], "O90": [6.58, 0.5, 3.95], "O91": [6.18, 2.37, 8.69], "O92": [3.1, 7.04, 6.08], "O93": [3.8, 11.29, 3.76], "O94": [7.56, 0.32, 9.71], "O95": [3.06, 8.03, 0.41], "O96": [5.42, 6.73, 0.87], "O97": [9.02, 10.65, 4.44], "O98": [5.25, 1.35, 0.69], "O99": [0.45, 6.73, 3.13], "O100": [9.46, 4.92, 3.2], "O101": [3.29, 1.79, 8.36], "O102": [9.52, 7.13, 7.76], "O103": [6.15, 10.3, -0.23], "O104": [6.32, 3.06, 2.68], "Ta105": [5.7, 11.02, 2.06]}}, "gap_in_hse06_ev": 5.32, "gap_in_r2scan_ev": 4.25, "levels": [{"charges": "+2/+1", "above_valence_edge_in_hse06_ev": 3.81, "below_conduction_edge_in_hse06_ev": 1.51, "above_valence_edge_in_r2scan_ev": 3.12}, {"charges": "+1/0", "above_valence_edge_in_hse06_ev": 4.55, "below_conduction_edge_in_hse06_ev": 0.78, "above_valence_edge_in_r2scan_ev": 3.79}, {"charges": "0/−1", "above_valence_edge_in_hse06_ev": 4.5, "below_conduction_edge_in_hse06_ev": 0.82, "above_valence_edge_in_r2scan_ev": 3.67}, {"charges": "+1/−1", "above_valence_edge_in_hse06_ev": 4.53, "below_conduction_edge_in_hse06_ev": 0.8, "above_valence_edge_in_r2scan_ev": 3.73}], "vertical_levels": [{"from_charge": "+2", "to_charge": "+1", "above_valence_edge_in_hse06_ev": 4.94, "below_conduction_edge_in_hse06_ev": 0.38}, {"from_charge": "+1", "to_charge": "+2", "above_valence_edge_in_hse06_ev": 2.63, "below_conduction_edge_in_hse06_ev": 2.7}, {"from_charge": "+1", "to_charge": "0", "above_valence_edge_in_hse06_ev": 5.62, "below_conduction_edge_in_hse06_ev": -0.3, "notes_on_hse06": ["Here it lies within the conduction band."]}, {"from_charge": "0", "to_charge": "+1", "above_valence_edge_in_hse06_ev": 3.4, "below_conduction_edge_in_hse06_ev": 1.92}, {"from_charge": "−1", "to_charge": "0", "above_valence_edge_in_hse06_ev": 3.51, "below_conduction_edge_in_hse06_ev": 1.81}], "u_by_charge_in_hse06_ev": {"+1": 0.74, "0": -0.04}, "states_in_hse06": [{"charge": "+2", "unpaired_electrons": 0, "lowest_of_the_charges_tried_at_fermi_levels": "below 3.81 eV", "formation_energy_in_r2scan_ev": -1.27, "correction_included_in_hse06_ev": 0.34, "bonds_of_the_added_Ta": "O at 1.97, O at 1.99, O at 2.06, O at 2.07, O at 2.09, O at 2.17, O at 2.52 Å", "unpaired_electrons_tried_in_either_method": [0], "starts": {"HSE06": 1, "r²SCAN": 7}, "largest_force_ev_per_angstrom": 0.023, "relaxed_positions_of_atoms_that_moved_over_0.15_angstrom": {"Al4": [6.59, 5.59, 11.55], "Al5": [6.01, 2.0, 4.07], "Al6": [5.45, 2.85, 1.27], "Al10": [2.57, 10.76, 2.64], "Al11": [7.27, 11.03, 5.28], "Al16": [8.44, 1.93, 6.21], "Al17": [7.58, 10.42, 10.49], "La33": [3.76, 0.67, 6.33], "La35": [4.12, 0.27, 10.38], "O45": [6.6, 6.31, 9.94], "O49": [7.27, 2.56, 5.1], "O51": [2.56, 10.55, 6.37], "O53": [5.67, 10.42, 5.8], "O55": [7.41, 10.06, 2.26], "O59": [3.35, 10.78, 1.06], "O63": [5.02, 8.98, 2.43], "O64": [3.78, 3.31, 1.3], "O66": [1.08, 0.29, 2.82], "O71": [6.24, 3.84, 11.45], "O72": [3.39, 6.7, 3.07], "O75": [9.33, 0.53, 2.19], "O76": [9.07, 9.72, -0.24], "O82": [5.9, 7.08, 4.49], "O89": [7.09, 9.28, 9.18], "O90": [6.29, 0.25, 3.79], "O93": [4.1, 11.22, 3.43], "O94": [7.39, 0.34, 9.89], "O97": [8.81, 10.57, 4.41], "O98": [5.24, 0.99, 1.26], "O102": [9.34, 7.07, 7.79], "O103": [6.04, 10.36, 0.11]}}, {"charge": "+1", "unpaired_electrons": 1, "carriers": "on or beside the defect", "lowest_of_the_charges_tried_at_fermi_levels": "above 3.81 eV and below 4.53 eV", "formation_energy_in_r2scan_ev": 1.85, "correction_included_in_hse06_ev": 0.06, "bonds_of_the_added_Ta": "O at 2.03, O at 2.11, O at 2.13, O at 2.13, O at 2.19, O at 2.29, O at 2.42 Å", "atoms_with_most_spin": [{"atom": "Ta105", "spin": 0.69}], "unpaired_electrons_tried_in_either_method": [1], "starts": {"HSE06": 1, "r²SCAN": 10}, "largest_force_ev_per_angstrom": 0.02, "relaxed_positions_of_atoms_that_moved_over_0.15_angstrom": {"Al3": [9.01, 10.7, 2.61], "Al4": [6.6, 5.61, 11.54], "Al6": [5.44, 2.91, 1.3], "Al11": [7.25, 11.07, 5.24], "Al16": [8.44, 1.95, 6.22], "Al17": [7.58, 10.41, 10.49], "La22": [7.16, 7.68, 2.66], "La35": [4.17, 0.26, 10.43], "O45": [6.62, 6.33, 9.94], "O49": [7.27, 2.62, 5.14], "O53": [5.68, 10.42, 5.82], "O55": [7.41, 10.06, 2.18], "O59": [3.36, 10.74, 1.12], "O63": [4.95, 8.9, 2.47], "O66": [1.04, 0.28, 2.83], "O68": [10.35, 9.46, 2.25], "O71": [6.25, 3.86, 11.46], "O75": [9.32, 0.53, 2.18], "O89": [7.13, 9.27, 9.15], "O90": [6.31, 0.32, 3.84], "O93": [4.01, 11.23, 3.51], "O94": [7.39, 0.34, 9.9], "O97": [8.78, 10.55, 4.39], "O98": [5.18, 1.11, 1.22], "O102": [9.34, 7.07, 7.8], "O103": [6.03, 10.3, 0.04], "Ta105": [5.57, 10.9, 2.09]}}, {"charge": "0", "unpaired_electrons": 2, "carriers": "on or beside the defect", "formation_energy_in_r2scan_ev": 5.64, "bonds_of_the_added_Ta": "O at 2.16, O at 2.18, O at 2.24, O at 2.27, O at 2.31, O at 2.34, O at 2.40 Å", "atoms_with_most_spin": [{"atom": "Ta105", "spin": 1.43}], "other_minima": [{"uncorrected_energy_over_this_in_hse06_ev": 0.02, "unpaired_electrons": 0}, {"uncorrected_energy_over_this_in_hse06_ev": 0.1, "unpaired_electrons": 2}], "unpaired_electrons_tried_in_either_method": [0, 2], "starts": {"HSE06": 3, "r²SCAN": 15}, "largest_force_ev_per_angstrom": 0.044, "relaxed_positions_of_atoms_that_moved_over_0.15_angstrom": {"Al16": [8.46, 1.97, 6.21], "Al17": [7.61, 10.42, 10.47], "La22": [7.14, 7.69, 2.65], "La35": [4.2, 0.28, 10.43], "La39": [2.66, 2.03, 3.09], "O49": [7.31, 2.65, 5.12], "O55": [7.49, 9.93, 2.24], "O59": [3.34, 10.76, 1.16], "O89": [7.18, 9.28, 9.13], "O90": [6.35, 0.33, 3.87], "O93": [3.94, 11.24, 3.64], "O94": [7.44, 0.35, 9.86], "O97": [8.85, 10.58, 4.41], "O98": [5.1, 1.22, 1.03], "O103": [6.06, 10.3, -0.01], "Ta105": [5.55, 10.89, 2.09]}}, {"charge": "−1", "unpaired_electrons": 1, "carriers": "on or beside the defect", "lowest_of_the_charges_tried_at_fermi_levels": "above 4.53 eV", "formation_energy_in_r2scan_ev": 9.31, "correction_included_in_hse06_ev": 0.12, "bonds_of_the_added_Ta": "O at 2.00, O at 2.03, O at 2.03, O at 2.13 Å", "atoms_with_most_spin": [{"atom": "Ta105", "spin": 0.57}], "other_minima": [{"uncorrected_energy_over_this_in_hse06_ev": 0.57, "unpaired_electrons": 3, "carriers": "some trapped elsewhere in the film"}], "unpaired_electrons_tried_in_either_method": [1, 3], "starts": {"HSE06": 2, "r²SCAN": 16}, "largest_force_ev_per_angstrom": 0.038, "relaxed_positions_of_atoms_that_moved_over_0.15_angstrom": {"Al4": [6.72, 5.9, 11.47], "Al5": [6.02, 2.07, 4.03], "Al6": [5.56, 3.07, 1.03], "Al11": [7.24, 10.96, 5.25], "Al16": [8.43, 1.96, 6.15], "La22": [7.1, 7.75, 2.73], "La31": [8.94, 7.54, 9.8], "La33": [3.76, 0.66, 6.38], "La35": [4.28, 0.27, 10.64], "La39": [2.66, 2.0, 3.13], "La40": [8.05, 2.57, 10.43], "O45": [6.78, 6.6, 9.87], "O49": [7.31, 2.66, 5.02], "O50": [5.65, 11.35, 8.29], "O53": [5.62, 10.51, 5.94], "O55": [7.46, 10.09, 2.15], "O63": [4.81, 8.92, 2.45], "O64": [3.85, 3.31, 1.28], "O71": [6.32, 4.24, 11.39], "O83": [8.13, 6.54, 0.97], "O84": [9.44, 5.14, 10.05], "O90": [6.33, 0.32, 3.92], "O91": [6.3, 2.46, 8.45], "O93": [3.88, 11.16, 3.75], "O94": [7.67, 0.3, 9.6], "O96": [5.48, 6.89, 0.92], "O97": [8.84, 10.56, 4.36], "O98": [5.91, 1.74, -0.02], "O104": [6.4, 2.96, 2.56], "Ta105": [5.64, 10.76, 2.6]}}]}